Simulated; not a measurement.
{"formula": "Cs6H3ClF2", "space_group": "C2/m", "property": "refractive index and optical absorption", "method": {"name": "r²SCAN+rVV10 by independent particles, moved to HSE06's gap, without excitons, local fields, phonons or spin–orbit coupling", "program": "dft", "known_error": "In our tests on 54 crystals with direct gaps over 1.2 eV, it missed the refractive index measured below the gap by 3% on average, while Abbe numbers were about a quarter too high, and absorption near the edge was often only half the measured."}, "notes": ["The onsets rest on HSE06's gap, which is too narrow in such halides, and leave out excitons, which lower a real edge and so take back part of that error. In our tests on five, that gap lay from 1.5 eV under the measured edge of absorption to 0.3 above it.", "Coordinates of k are in the reciprocal axes of the conventional cell.", "The remaining notes are on the crystal's structure and ground state.", "The gap in r²SCAN+rVV10 is typically 20 to 30% too narrow, by our tests."], "structure": {"cell": {"a": 19.39, "b": 4.423, "c": 8.968, "beta": 103.34}, "sites": [["Cs", "4i", 0.1699, 0, 0.0729], ["Cs", "4i", 0.1754, 0, 0.6047], ["Cs", "4i", 0.4924, 0, 0.2201], ["H", "2a", 0, 0, 0], ["H", "4i", 0.3372, 0, 0.6713], ["Cl", "2c", 0, 0, 0.5], ["F", "4i", 0.3285, 0, 0.1576]], "relaxed_in": "r²SCAN+rVV10", "starting_structure": "a calculated one from the Alexandria database"}, "values": {"refractive_index_at_long_wavelengths": 1.63, "electronic_permittivity": 2.65, "refractive_index_at_589_nm": 1.66, "birefringence_at_long_wavelengths": 0.005, "birefringence_at_589_nm": 0.006, "abbe_number": 28, "onset_of_direct_absorption_at_1_per_μm_eV": 4.44, "onset_above_band_gap_eV": 0.21, "onset_of_direct_absorption_at_10_per_μm_eV": 4.62, "direct_absorption_at_589_nm_per_μm": 0, "efficiency_of_an_ideal_solar_cell_0.5_μm_thick_by_direct_absorption_percent": 0.0}, "ground_state": {"method": "r²SCAN+rVV10", "program": "dft", "energy_above_hull_meV_per_atom": 34, "magnetic_order": "none"}, "notes_on_the_results": {"notes": ["Every transition is moved up by 0.70 eV, which makes the least direct gap 4.34 eV, as in HSE06. The band gap in HSE06 is 4.22 eV, and without phonons nothing is absorbed between the two.", "The transition across r²SCAN+rVV10's least direct gap, at the zone-boundary point k = (1, 0, −0.5), is weak: its Kane energy 2|p|²/m is 0.05 eV, as a mean over polarisations. That is summed over the 2 transitions within about 0.03 eV of the lowest. The first transition at that point whose mean Kane energy is 1 eV or more lies 0.12 eV higher.", "The polarisations' onsets lie close together: their spread, from where one reaches 1 per μm to where all do, is 0.05 eV.", "Up to 11 eV, the mean ε₂, smoothed by 0.1 eV, has 5 peaks, of which the lowest in energy and the most prominent are 1.5 at 5.0 eV, 1.2 at 6.4 eV, 2.1 at 7.6 eV and 1.8 at 10.3 eV."]}, "run_times": {"this_property": ["HSE06 single point with band energies (12 atoms, 15 k-points, bands at 6 k-points): 19 s on 16 vCPUs (Intel Xeon).", "r²SCAN+rVV10 single point with independent-particle optics (12 atoms, 60 k-points, 30-point k-mesh for the optics, 105 bands, k·p interpolation between the k-points): 73 s on 4 vCPUs (Intel Xeon).", "r²SCAN+rVV10 single point with independent-particle optics (12 atoms, 60 k-points, 1 k-point for the optics, 32 empty bands): 33 s on 4 vCPUs (Intel Xeon).", "Together these used 12 vCPU-minutes."]}}